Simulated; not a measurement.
{"formula": "TlAuPSe2S", "space_group": "C2/m", "property": "electric field gradients and quadrupole couplings", "method": {"name": "r²SCAN+rVV10", "program": "dft", "known_error": "These runs use's own PAW data, which differ from the ground state's."}, "notes": ["The gradients are for atoms at rest. Vzz is the tensor's principal value of largest size. A coupling is the size of eQVzz/h, for the isotope's tabulated quadrupole moment Q (Stone, IAEA, INDC(NDS)-0833, 2021).", "Spin–orbit coupling is left out, which can move the gradients at and beside Tl and Au. In our tests it moved some heavy elements' by next to nothing, and Bi's in Bi₂Se₃ by over half.", "We haven't compared a gradient at Tl with measurement, so the known error doesn't cover it.", "The remaining notes are on the crystal's structure and ground state.", "The gap in r²SCAN+rVV10 is typically 20 to 30% too narrow, by our tests."], "caution": "Some of these results are doubtful; see the notes after them.", "structure": {"cell": {"a": 12.059, "b": 7.128, "c": 8.331, "beta": 121.92}, "sites": [["Tl", "4i", 0.2181, 0, 0.7811], ["Au", "4g", 0, 0.2623, 0], ["P", "4i", 0.4645, 0, 0.3448], ["Se", "8j", 0.0614, 0.2421, 0.3275], ["S", "4i", 0.2704, 0, 0.1909]], "relaxed_in": "r²SCAN+rVV10", "starting_structure": "a calculated one from the Open Quantum Materials Database"}, "values": {"sites": {"Tl": {"Vzz_1e21_V_per_m2": -5.08, "asymmetry": 0.67}, "Au": {"Vzz_1e21_V_per_m2": -45.9, "asymmetry": 0.16, "Vzz_axis": "towards a neighbouring Se", "isotope": "197Au", "quadrupole_coupling_size_MHz": 608, "highest_NQR_line_MHz": 305}, "P": {"Vzz_1e21_V_per_m2": -1.58, "asymmetry": 0.26}, "Se": {"Vzz_1e21_V_per_m2": 39.4, "asymmetry": 0.96}, "S": {"Vzz_1e21_V_per_m2": 18.5, "asymmetry": 0.15, "isotope": "33S", "quadrupole_coupling_size_MHz": 31.0, "highest_NQR_line_MHz": 15.5}}}, "ground_state": {"method": "r²SCAN+rVV10", "program": "dft", "energy_above_hull_meV_per_atom": 3, "magnetic_order": "none"}, "notes_on_the_results": {"notes": ["By Löwdin's projections in the DFT code, Au's d orbitals hold 9.69 electrons, and dxy + dx²−y² − (dxz + dyz)/2 − dz² is +0.20, with z along the axis of Vzz. These counts move charge from anions to cations, so they compare only between sites with like neighbours, and to about 0.03 electron. A positive imbalance makes Vzz more positive, but uneven p orbitals, which aren't counted, often outweigh it.", "The gradient at Au is less sure than the known error says. Those of linear gold(I) were 11 to 38% too small, and those of square-planar gold(III) up to 1.9 mm/s off, most of all where the measured one is near zero.", "Where the asymmetry is near 1, Vzz's sign and axis say little."]}, "run_times": {"this_property": ["r²SCAN+rVV10 single point with electric field gradients (12 atoms, 120 k-points): 40 s on 4 vCPUs (Intel Xeon).", "r²SCAN+rVV10 single point (12 atoms, 120 k-points): 14 s on 16 vCPUs (Intel Xeon).", "Together these used 6.4 vCPU-minutes."]}}